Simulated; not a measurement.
{"formula": "Na3PO2S2", "space_group": "Pbca", "property": "refractive index and optical absorption", "method": {"name": "r²SCAN by independent particles, moved to HSE06's gap, without excitons, local fields, phonons or spin–orbit coupling", "program": "dft", "known_error": "In our tests on 54 crystals with direct gaps over 1.2 eV, it missed the refractive index measured below the gap by 3% on average, while Abbe numbers were about a quarter too high, and absorption near the edge was often only half the measured."}, "notes": ["Local fields, which are strong in a molecule or a molecular ion, would lower the index most along its bonds, and can halve the birefringence.", "The remaining notes are on the crystal's structure and ground state.", "The gap in r²SCAN is typically 20 to 30% too narrow, by our tests."], "structure": {"cell": {"a": 5.843, "b": 17.423, "c": 11.295}, "sites": [["Na", "8c", 0.1445, 0.0561, 0.1709], ["Na", "8c", 0.1906, 0.7378, 0.1196], ["Na", "8c", 0.2333, 0.5915, 0.8772], ["P", "8c", 0.1726, 0.11, 0.4408], ["O", "8c", 0.0883, 0.6157, 0.0618], ["O", "8c", 0.2387, 0.5423, 0.3679], ["S", "8c", 0.1871, 0.71, 0.3753], ["S", "8c", 0.2265, 0.6, 0.6168]], "relaxed_in": "r²SCAN", "starting_structure": "a measured one from the Crystallography Open Database"}, "values": {"refractive_index_at_long_wavelengths": 1.78, "electronic_permittivity": 3.16, "refractive_index_at_589_nm": 1.82, "refractive_index_at_589_nm_by_polarisation": {"along a": 1.76, "along b": 1.81, "along c": 1.88}, "birefringence_at_long_wavelengths": 0.108, "birefringence_at_589_nm": 0.121, "abbe_number": 30, "onset_of_direct_absorption_at_1_per_μm_eV": 4.93, "onset_above_band_gap_eV": 0.28, "onset_of_direct_absorption_at_10_per_μm_eV": 5.46, "direct_absorption_at_589_nm_per_μm": 0, "efficiency_of_an_ideal_solar_cell_0.5_μm_thick_by_direct_absorption_percent": 0.0}, "ground_state": {"method": "r²SCAN", "program": "dft", "energy_above_hull_meV_per_atom": 4, "magnetic_order": "none"}, "notes_on_the_results": {"notes": ["Every transition is moved up by 0.63 eV, which makes the least direct gap 4.65 eV, as in HSE06. That is also its band gap.", "The transition across r²SCAN's least direct gap, at Γ, is forbidden or nearly so: its Kane energy 2|p|²/m is under 0.01 eV. The first transition at that point whose mean Kane energy is 1 eV or more lies 0.76 eV higher.", "Some polarisation reaches 1 per μm at 4.78 eV, and at 5.13 eV all of them do, a spread of 0.35 eV. By axis, it is first reached at 5.13 eV along a, 4.89 eV along b and 4.78 eV along c.", "Up to 12 eV, the mean ε₂, smoothed by 0.1 eV, has peaks of 6.3 at 7.2 eV, 5.1 at 8.2 eV and 4.8 at 10.4 eV.", "The onsets share the error of HSE06's gap. In our tests on crystals other than halides to which it gave 4 to 6 eV, HSE06 missed 14 measured band gaps by 0.4 eV on average, nearly always too narrow, and 28 edges of absorption by as much, either way."]}, "run_times": {"this_property": ["HSE06 single point with band energies (64 atoms, 4 k-points, bands at 6 k-points): 45 s on 32 vCPUs (Intel Xeon).", "r²SCAN single point with independent-particle optics (64 atoms, 16 k-points, 8-point k-mesh for the optics, 450 bands, k·p interpolation between the k-points): 62 s on 16 vCPUs (AMD EPYC).", "r²SCAN single point with independent-particle optics (64 atoms, 16 k-points, 1 k-point for the optics, 122 empty bands): 29 s on 16 vCPUs (AMD EPYC).", "Together these used 48 vCPU-minutes."]}}